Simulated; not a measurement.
{"material": "HfN on 3C-SiC(001)", "family": "contacts to silicon carbide", "design": {"semiconductor": "3C-SiC", "face": "(001)", "contact": "HfN"}, "name": "HfN on 3C-SiC(001)", "semiconductor": "3C-SiC", "semiconductor_face": "(001)", "contact": "HfN", "contact_structure": "rock salt", "contact_space_group": "Fm-3m", "spin": "none, so any magnetic order is left out", "terminating_element": null, "segregated_element": null, "method": "Periodic cells of alternating semiconductor and contact, each with two interfaces and its own orientation of the contact, which takes the strain. The learned potential PET-MAD chose each cell's endings and arrangement. Our DFT code then relaxed all but the semiconductor's middle in r²SCAN (PAW, 480 eV). A barrier joins r²SCAN's Fermi level to the bulk's HSE06 band edges through the electrostatic potential in that middle, with spin–orbit coupling in the valence edge. It and the interface energy are means of the cell's two interfaces. The interface energy is against the bulk semiconductor and the strained contact, whose strain energy is the learned potential's, at the chemical potentials given, which are in the middle of any range that is left free, and against the pure element for any added atoms. That with no reservoir has each cell at the potentials that favour it least, of those that the two crystals allow. A relaxation has settled once its forces are under 0.12 eV/Å and the next step promises under 0.03 eV, or once they are under 0.35 eV/Å and two steps have gained under 0.03 eV.", "check_against_measurements": {"summary": "This method failed its comparison with measurements on such contacts. Against 8 published barriers of cleanly laid or reacted contacts on bare 6H-SiC, it was 0.39 eV off (root mean square), and 0.18 eV too high on average. Seven more, on oxygen-covered 3C-SiC, were 0.71 eV too low. Over all 15, the difference between two contacts was 0.51 eV off, which is worse than the 0.41 eV of predicting none, and had the right sign in only 12 of 23 pairs that differ by 0.2 eV or more. Most compounds, and interface energies, are unchecked. The calculated gaps are 0.11 to 0.14 eV under the measured ones in Hara's thesis (Kyoto University). So these values are this method's, and aren't known to be a real contact's.", "properties": {}}, "notes": ["with one cell, the barrier is that of the arrangement found, and another search could give a different one", "every interface is clean and at 0 K; the search lets the outer 3 to 4 Å of each crystal mix, which for a reactive metal can take up most or all of the contact, as that may be only 11 Å thick", "the search is short and can miss the lowest arrangement, and the barriers have no image lowering or band bending", "the k-mesh is shifted to leave out the zone's centre, so states at a band's very edge aren't sampled; a negative barrier means that the Fermi level lies in the band, and its size is rough", "VASP supplied the band edges' small steps from the k-mesh to the true extrema, and the spin–orbit shift"], "electron_barrier_eV": 0.32, "hole_barrier_eV": 1.91, "hse06_band_gap_eV": 2.22, "interface_energy_J_per_m2": 0.66, "interface_energy_with_no_reservoir_J_per_m2": 2.55, "values_are": "means over the cells", "cells_without_a_result": 0, "barrier_standard_error_eV": 0.27, "barrier_standard_error_is": "from the 0.27 eV by which such a contact's cells usually scatter", "chemical_potentials_against_the_elements_eV": {"Si": -0.36, "C": -0.36, "Hf": -1.88, "N": -1.88}, "cells": [{"contact_face": "(100)", "contact_strains_percent": [-3.8, -3.8], "area_angstrom2": 37.9, "formula": "C36Hf24N28Si40", "electron_barrier_eV": 0.32, "hole_barrier_eV": 1.91, "interface_energy_J_per_m2": 0.66, "k_mesh": [4, 4, 1], "largest_force_eV_per_angstrom": 0.102, "relaxation_settled": true, "thickest_mixed_layer_angstrom": 0.0, "contact_atoms": 52, "contact_atoms_over_3.6_angstrom_from_the_semiconductors": 32, "structure_from_the_learned_potential": {"lattice_angstrom": [[6.157, 0.0, 0.0], [0.0, 6.157, 0.0], [-1.721, 1.356, 37.189]], "species": ["N", "N", "N", "N", "Hf", "Hf", "Hf", "Hf", "N", "N", "N", "N", "Hf", "Hf", "Hf", "Hf", "N", "N", "Si", "Si", "Si", "Si", "C", "C", "C", "C", "Si", "Si", "Si", "Si", "C", "C", "C", "C", "Si", "Si", "Si", "Si", "C", "C", "C", "C", "Si", "Si", "Si", "Si", "C", "C", "C", "C", "Si", "Si", "Si", "Si", "C", "C", "C", "C", "Si", "Si", "Si", "Si", "C", "C", "C", "C", "Si", "Si", "Si", "Si", "C", "C", "C", "C", "Si", "Si", "Si", "Si", "C", "C", "C", "C", "Si", "Si", "Si", "Si", "C", "C", "C", "C", "Si", "Si", "Si", "Si", "N", "N", "Hf", "Hf", "Hf", "Hf", "N", "N", "N", "N", "Hf", "Hf", "Hf", "Hf", "N", "N", "N", "N", "N", "N", "N", "N", "Hf", "Hf", "Hf", "Hf", "N", "N", "N", "N", "Hf", "Hf", "Hf", "Hf"], "cartesian_positions_angstrom": [[3.081, 4.795, -15.709], [0.001, 4.795, -15.705], [3.082, 1.719, -15.646], [0.003, 1.719, -15.644], [4.618, 0.156, -15.662], [1.54, 0.156, -15.659], [1.54, 3.279, -15.652], [4.619, 3.278, -15.655], [4.618, 0.132, -13.468], [1.54, 0.132, -13.465], [4.617, 3.304, -13.427], [1.539, 3.304, -13.423], [3.08, 1.718, -13.257], [6.158, 1.718, -13.257], [-0.001, 4.816, -12.797], [3.078, 4.816, -12.796], [3.076, 1.491, -11.204], [6.155, 1.492, -11.204], [4.619, 4.644, -10.393], [1.538, 4.645, -10.392], [1.538, 1.524, -10.31], [4.616, 1.524, -10.31], [1.539, 3.088, -9.285], [4.618, 3.088, -9.286], [1.539, -0.0, -9.241], [4.617, -0.0, -9.243], [6.157, 3.096, -8.183], [3.079, 3.096, -8.183], [3.079, 6.15, -8.159], [6.156, 6.15, -8.159], [3.078, 1.55, -7.09], [6.157, 1.55, -7.09], [6.158, 4.617, -7.076], [3.078, 4.617, -7.076], [4.618, 1.544, -5.995], [1.539, 1.545, -5.994], [4.619, 4.616, -5.985], [1.539, 4.616, -5.985], [1.539, 0.003, -4.904], [1.539, 3.079, -4.899], [4.617, 0.003, -4.904], [4.617, 3.079, -4.9], [3.079, 3.079, -3.81], [3.079, 0.0, -3.81], [6.157, 3.079, -3.81], [6.157, 0.0, -3.81], [3.079, 4.618, -2.721], [3.079, 1.539, -2.721], [6.157, 4.618, -2.721], [6.157, 1.539, -2.721], [4.618, 1.539, -1.633], [4.618, 4.618, -1.633], [1.539, 1.539, -1.633], [1.539, 4.618, -1.633], [4.618, 3.079, -0.544], [4.618, 0.0, -0.544], [1.539, 3.079, -0.544], [1.539, 0.0, -0.544], [0.0, 0.0, 0.544], [0.0, 3.079, 0.544], [3.079, 0.0, 0.544], [3.079, 3.079, 0.544], [0.0, 1.539, 1.633], [0.0, 4.618, 1.633], [3.079, 1.539, 1.633], [3.079, 4.618, 1.633], [1.539, 4.618, 2.721], [1.539, 1.539, 2.721], [4.618, 4.618, 2.721], [4.618, 1.539, 2.721], [1.539, 0.0, 3.81], [1.539, 3.079, 3.81], [4.618, 0.0, 3.81], [4.618, 3.079, 3.81], [3.076, 3.076, 4.903], [3.076, -0.001, 4.903], [6.16, 3.076, 4.894], [6.16, -0.002, 4.894], [0.005, 4.616, 5.984], [0.005, 1.537, 5.985], [3.073, 1.538, 5.999], [3.073, 4.616, 5.998], [4.63, 4.615, 7.069], [4.63, 1.536, 7.069], [1.528, 1.536, 7.094], [1.528, 4.614, 7.093], [4.624, 3.075, 8.153], [4.624, -0.003, 8.153], [1.536, 3.075, 8.197], [1.536, -0.004, 8.198], [3.101, 3.073, 9.224], [3.101, 6.152, 9.224], [6.136, 3.073, 9.303], [6.135, -0.001, 9.303], [3.135, 4.612, 10.119], [3.135, 1.534, 10.119], [5.957, 4.614, 11.709], [5.957, 1.536, 11.711], [2.899, 4.612, 12.174], [2.899, 1.534, 12.174], [1.314, 6.151, 12.332], [1.314, 3.073, 12.335], [4.486, 3.072, 12.381], [4.486, 6.15, 12.378], [1.336, 3.071, 14.568], [1.336, 6.15, 14.565], [4.46, 6.15, 14.573], [4.46, 3.071, 14.577], [2.898, 1.532, 14.553], [2.898, 4.611, 14.555], [5.98, 1.532, 14.618], [5.98, 4.61, 14.621], [4.439, 3.072, 16.863], [4.439, 6.151, 16.847], [1.362, 3.072, 16.854], [1.362, 6.151, 16.837], [5.978, 1.534, 16.956], [5.978, 4.612, 16.959], [2.898, 1.534, 16.934], [2.898, 4.611, 16.937], [2.899, 1.534, 19.236], [2.899, 4.612, 19.245], [5.978, 1.534, 19.253], [5.978, 4.612, 19.262], [4.436, 6.151, 19.145], [4.437, 3.074, 19.164], [1.359, 6.151, 19.142], [1.359, 3.074, 19.162]]}, "structure_relaxed_in_r2scan": {"lattice_angstrom": [[6.157, 0.0, 0.0], [0.0, 6.157, 0.0], [-1.701, 1.398, 37.235]], "species": ["N", "N", "N", "N", "Hf", "Hf", "Hf", "Hf", "N", "N", "N", "N", "Hf", "Hf", "Hf", "Hf", "N", "N", "Si", "Si", "Si", "Si", "C", "C", "C", "C", "Si", "Si", "Si", "Si", "C", "C", "C", "C", "Si", "Si", "Si", "Si", "C", "C", "C", "C", "Si", "Si", "Si", "Si", "C", "C", "C", "C", "Si", "Si", "Si", "Si", "C", "C", "C", "C", "Si", "Si", "Si", "Si", "C", "C", "C", "C", "Si", "Si", "Si", "Si", "C", "C", "C", "C", "Si", "Si", "Si", "Si", "C", "C", "C", "C", "Si", "Si", "Si", "Si", "C", "C", "C", "C", "Si", "Si", "Si", "Si", "N", "N", "Hf", "Hf", "Hf", "Hf", "N", "N", "N", "N", "Hf", "Hf", "Hf", "Hf", "N", "N", "N", "N", "N", "N", "N", "N", "Hf", "Hf", "Hf", "Hf", "N", "N", "N", "N", "Hf", "Hf", "Hf", "Hf"], "cartesian_positions_angstrom": [[3.08, 4.753, -15.736], [0.0, 4.753, -15.733], [3.08, 1.676, -15.657], [0.0, 1.676, -15.657], [4.619, 0.113, -15.682], [1.54, 0.113, -15.683], [1.54, 3.238, -15.684], [4.619, 3.238, -15.683], [4.618, 0.1, -13.506], [1.54, 0.1, -13.501], [4.618, 3.239, -13.484], [1.54, 3.238, -13.479], [3.078, 1.67, -13.221], [6.158, 1.67, -13.222], [0.001, 4.755, -12.857], [3.078, 4.756, -12.855], [3.079, 1.531, -11.197], [6.157, 1.531, -11.197], [4.628, 4.64, -10.415], [1.53, 4.641, -10.415], [1.539, 1.543, -10.296], [4.618, 1.543, -10.295], [1.54, 3.1, -9.277], [4.618, 3.1, -9.277], [1.54, 0.002, -9.258], [4.618, 0.001, -9.258], [6.158, 3.099, -8.181], [3.079, 3.1, -8.182], [3.079, 6.155, -8.17], [6.158, 6.156, -8.17], [3.079, 1.55, -7.088], [6.157, 1.55, -7.088], [6.158, 4.623, -7.079], [3.079, 4.623, -7.078], [4.618, 1.545, -5.995], [1.539, 1.545, -5.995], [4.618, 4.62, -5.989], [1.539, 4.62, -5.989], [1.54, 0.004, -4.902], [1.54, 3.08, -4.9], [4.618, 0.004, -4.902], [4.618, 3.08, -4.9], [3.079, 3.079, -3.81], [3.079, 0.0, -3.81], [6.157, 3.079, -3.81], [6.157, 0.0, -3.81], [3.079, 4.618, -2.721], [3.079, 1.539, -2.721], [6.157, 4.618, -2.721], [6.157, 1.539, -2.721], [4.618, 1.539, -1.633], [4.618, 4.618, -1.633], [1.539, 1.539, -1.633], [1.539, 4.618, -1.633], [4.618, 3.079, -0.544], [4.618, 0.0, -0.544], [1.539, 3.079, -0.544], [1.539, 0.0, -0.544], [0.0, 0.0, 0.544], [0.0, 3.079, 0.544], [3.079, 0.0, 0.544], [3.079, 3.079, 0.544], [0.0, 1.539, 1.633], [0.0, 4.618, 1.633], [3.079, 1.539, 1.633], [3.079, 4.618, 1.633], [1.539, 4.618, 2.721], [1.539, 1.539, 2.721], [4.618, 4.618, 2.721], [4.618, 1.539, 2.721], [1.539, 0.0, 3.81], [1.539, 3.079, 3.81], [4.618, 0.0, 3.81], [4.618, 3.079, 3.81], [3.075, 3.079, 4.904], [3.075, -0.001, 4.904], [6.157, 3.078, 4.898], [6.157, -0.001, 4.898], [-0.002, 4.617, 5.987], [-0.002, 1.539, 5.986], [3.071, 1.539, 5.994], [3.071, 4.617, 5.997], [4.624, 4.617, 7.078], [4.622, 1.538, 7.075], [1.524, 1.538, 7.089], [1.522, 4.617, 7.092], [4.62, 3.076, 8.162], [4.62, -0.0, 8.162], [1.521, 3.076, 8.187], [1.521, -0.0, 8.187], [3.08, 3.077, 9.202], [3.08, 6.156, 9.203], [6.135, 3.052, 9.322], [6.134, 0.024, 9.322], [3.095, 4.616, 10.103], [3.094, 1.538, 10.104], [6.0, 4.615, 11.756], [6.001, 1.535, 11.763], [2.93, 4.615, 12.126], [2.93, 1.535, 12.127], [1.362, 6.153, 12.38], [1.362, 3.075, 12.385], [4.501, 3.075, 12.411], [4.5, 6.153, 12.406], [1.36, 3.074, 14.586], [1.36, 6.152, 14.586], [4.485, 6.152, 14.586], [4.485, 3.074, 14.585], [2.922, 1.535, 14.56], [2.922, 4.612, 14.561], [6.003, 1.535, 14.634], [6.002, 4.613, 14.639], [4.457, 3.074, 16.77], [4.455, 6.152, 16.758], [1.384, 3.074, 16.765], [1.385, 6.152, 16.753], [5.998, 1.533, 17.022], [5.999, 4.614, 17.024], [2.921, 1.534, 17.015], [2.921, 4.613, 17.017], [2.917, 1.536, 19.367], [2.918, 4.609, 19.371], [5.996, 1.538, 19.378], [5.996, 4.607, 19.382], [4.458, 6.151, 19.113], [4.457, 3.072, 19.12], [1.377, 6.151, 19.112], [1.378, 3.072, 19.118]]}}], "notes_on_the_results": {"notes": ["the search could add or remove atoms at the chemical potentials given, as if from a reservoir, and the interface energy includes what that gained; had the two crystals been their only source, with pure elements left over, the same cells would give 2.55 J/m², or less if those elements reacted in turn"]}, "run_times": ["structure search with the learned potential PET-MAD, 3 runs (128 to 190 atoms): 643 to 975 s each on 16 vCPUs (AMD EPYC).", "r²SCAN relaxation in our DFT code (128 atoms): 94 s on 16 vCPUs (AMD EPYC).", "r²SCAN single point in our DFT code (128 atoms): 296 s on 16 vCPUs (AMD EPYC)."]}